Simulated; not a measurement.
{"formula": "Ce3EuO4Cl4", "space_group": "Pmm2", "property": "Bader charges", "method": {"name": "r²SCAN+U (U = 1 eV on Ce), with Bader's analysis of the density", "program": "our DFT code", "known_error": "In our tests on over 100 crystals, our DFT code's and VASP's mean charges of an element differed by 0.01 e in the median, and by about 0.3 e at most, in perchlorates, where our DFT code's match a calculation with all the electrons."}, "notes": ["A Bader charge is not an oxidation state: in a salt it's usually smaller, and in an alloy it also counts how the atoms share the space.", "Our own script averages the atoms' charges, and gives any maximum of the density on a bond between two like atoms of a non-metal or metalloid to those atoms.", "The remaining notes are on the crystal's structure and ground state.", "r²SCAN puts Eu's filled 4f levels too high, which narrows the gap of a compound of divalent Eu or closes it, and its volume can be 5% too small. It also binds trivalent Eu too weakly, by about 0.6 eV for each Eu atom beyond its usual error, in our test against measurement.", "r²SCAN+U can choose the wrong magnetic order, or give one to a crystal that really has none."], "caution": "Some of these results are doubtful; see the notes after them.", "values": {"mean_charges_e": null}, "structure": {"cell": {"a": 4.049, "b": 8.072, "c": 6.876}, "sites": [["Ce", "1a", 0, 0, 0], ["Ce", "2h", 0.5, 0.2534, 0.3446], ["Eu", "1b", 0, 0.5, 0.9956], ["O", "1c", 0.5, 0, 0.172], ["O", "1d", 0.5, 0.5, 0.1806], ["O", "2g", 0, 0.2453, 0.1776], ["Cl", "1a", 0, 0, 0.5435], ["Cl", "1b", 0, 0.5, 0.5445], ["Cl", "2h", 0.5, 0.2499, 0.8076]], "relaxed_in": "r²SCAN+U (U = 1 eV on Ce)", "starting_structure": "a calculated one, made by putting other elements into a structure from the Materials Project or the Crystallography Open Database and relaxing it with the learned potential PET-OMat"}, "ground_state": {"method": "r²SCAN+U", "program": "our DFT code", "energy_above_hull_meV_per_atom": 0, "magnetic_order": "ferromagnetic"}, "notes_on_the_results": {"notes": ["A run for this analysis departs from the ground state's: a moment differs by 1.57 μB. So one of the two isn't converged, or they are in different states. For that reason its figures, which follow, don't count as the crystal's values.", "Bader charges, in e, as each element's mean: Ce +2.18, Eu +1.87, O −1.32 and Cl −0.78.", "The atoms' regions have mean volumes, in Å³, of: Ce 17.9, Eu 16.9, O 12.4 and Cl 26.1.", "The remaining notes are on the crystal's structure and ground state.", "Its Eu has a moment of about 6 μB, which marks it as trivalent, or nearly so. The real trivalent ion has no moment in its ground state, since its orbital moment, which is left out here, cancels its spin. r²SCAN+U also puts its one empty majority-spin 4f level at or just above the Fermi level, which closes any real gap or makes it far too narrow.", "The ground state's Fermi level lies less than 0.1 eV below a gap of about 1.2 eV, with 1 hole between them for every 12 atoms.", "The crystal comes out as a metal with its U, which suits insulators: a U favours moments, and an order of charges or orbitals that would open a gap can be missed."]}, "run_times": {"this_property": ["Our DFT code, r²SCAN+U single point with Bader charges, with its SCF unconverged (12 atoms, 400 k-points, spin-polarised): 4.6 min on 16 vCPUs (AMD EPYC).", "Our DFT code, r²SCAN+U single point with Bader charges (12 atoms, 400 k-points, spin-polarised): 5.3 min on 16 vCPUs (AMD EPYC).", "Together these used 2.6 vCPU-hours."]}}